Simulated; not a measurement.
{"formula": "PrH2Br", "space_group": "R-3m", "property": "relaxed structure and formation energy", "method": {"name": "r²SCAN+rVV10", "program": "our DFT code", "known_error": "On layered crystals in our tests, it missed measured formation enthalpies by 0.08 eV per atom and volumes by 1.9% on average. Its competing phases and elements may have used any of our builds. Put on one zero, their energies agreed within 0.13 meV per atom in nine of ten, but about one magnetic run in fifty ended in another state."}, "notes": ["A learned potential took the relaxation's first steps, and DFT finished it. No distortion of lower symmetry was looked for, except any that an order of spins or orbitals brings, so the crystal may be unstable against one.", "The hull is built from a list of measured and predicted phases of these elements, in the same method. Most of those were relaxed by a learned potential and then loosely by DFT, which in a few left the potential's cell as it was.", "The formation energy leaves out zero-point energy, which matters with so much hydrogen.", "A label such as H1 counts that element's sites, in the structure's order.", "The formation energy is relative to double hcp Pr, H₂ molecules and solid Br₂.", "Our list of phases has no other structure of this formula, so none was compared.", "Pr is calculated as trivalent, with its 4f electrons held in the core, so their moment and levels are left out. Its PAW file is pslibrary's, regenerated with an added f projector that was set by agreement with VASP.", "Holding 4f in the core leaves false steps in formation energy from one lanthanide to the next. The energy above the hull mostly cancels these steps. A frozen 4f shell overstates the lanthanides' contraction. In our r²SCAN tests against measured cells, insulators' volumes were typically 2% too large with Pr or Nd and 1 to 2% too small with Dy to Tm, against 0.5% too large with Y, La or Lu.", "The gap in r²SCAN+rVV10 is usually too narrow, but the 4f levels that are left out, above all Pr's and Tb's, can really lie inside a wide gap, and make the real one narrower still."], "values": {"formation_energy_eV_per_atom": -1.233, "energy_above_hull_meV_per_atom": 0, "band_gap_eV": 2.15, "gap_is_direct": false, "least_direct_gap_eV": 2.32, "density_g_per_cm3": 5.19, "volume_Å3_per_atom": 17.81, "magnetic_order_without_4f_moments": "none", "dimensions_of_bonding": 2, "is_polar": false, "nearest_neighbours_Å": {"Pr–H": 2.3, "Pr–Br": 3.03}, "neighbours": {"Pr": "7 H (3 at 2.30, 1 at 2.36 and 3 at 2.51 Å) and 3 Br at 3.03 Å", "H1": "4 Pr (1 at 2.36 and 3 at 2.51 Å)", "H2": "3 Pr at 2.30 Å", "Br": "3 Pr at 3.03 Å"}, "shortest_distances_of_other_pairs_Å": {"Pr–Pr": 3.96}, "lowest_mixture_of_other_formulas": [{"formula": "PrH3", "space_group": "P6_3cm", "share_of_atoms": 0.5, "formation_energy_eV_per_atom": -0.667, "structure_is_by_analogy": true}, {"formula": "PrHBr2", "space_group": "P6_3/mmc", "share_of_atoms": 0.5, "formation_energy_eV_per_atom": -1.762, "structure_is_by_analogy": true}], "energy_above_that_mixture_meV_per_atom": -19}, "structure": {"cell": {"a": 3.96, "c": 31.477}, "sites": [["Pr", "6c", 0, 0, 0.1126], ["H", "6c", 0, 0, 0.1876], ["H", "6c", 0, 0, 0.453], ["Br", "6c", 0, 0, 0.2838]], "relaxed_in": "r²SCAN+rVV10", "before_relaxation": {"source": "a calculated one, made by putting other elements into a structure from the Materials Project or the Crystallography Open Database and relaxing it with the learned potential PET-OMat", "space_group": "R-3m", "cell": {"a": 3.984, "c": 32.395}, "sites": [["Pr", "6c", 0, 0, 0.1144], ["H", "6c", 0, 0, 0.1873], ["H", "6c", 0, 0, 0.4546], ["Br", "6c", 0, 0, 0.2802]]}}, "notes_on_the_results": {"notes": ["Through its 7 H and 3 Br, Pr shares faces with 6 Pr, and edges with 3 Pr.", "The strongest bonds, judged by their lengths, form layers, and the shortest contact between those is Br–Br at 3.87 Å.", "No moments survive from a start with parallel spins.", "The band gap is indirect, from Γ to a point near k = (0.09, 0.09, 0). At their nearest, the two edges' k-points lie 0.30 Å⁻¹ apart. The least direct gap lies at Γ. Here k is in the reciprocal axes of the conventional cell."]}, "run_times": {"relaxation_and_ground_state": ["The learned potential PET-OMat, first guess at the structure, which DFT may not use (8 atoms): 8 s on 4 vCPUs (Intel Xeon).", "Our DFT code, r²SCAN+rVV10 single point (8 atoms, 100 k-points, spin-polarised): 12 s on 4 vCPUs (Intel Xeon).", "Our DFT code, r²SCAN+rVV10 relaxation (8 atoms, 100 k-points, 7 steps): 16 s on 4 vCPUs (Intel Xeon).", "Our DFT code, r²SCAN+rVV10 relaxation (8 atoms, 338 k-points, 2 steps): 3 s on 16 vCPUs (AMD EPYC).", "Our DFT code, r²SCAN+rVV10 single point with band energies, 2 runs (8 atoms, 100 k-points): 11 s (bands at 60 k-points) and 11 s (bands at 19 k-points) on 4 vCPUs (Intel Xeon).", "Together these used 4.7 vCPU-minutes."]}}